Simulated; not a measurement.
{"formula": "GeTe", "space_group": "R3m", "property": "point defect", "of": {"defect": "Mg on Ge's site"}, "method": {"name": "DD-RSH-CAM supercell at one k-point, with the atoms relaxed from where r²SCAN+rVV10 left them after a search in PBEsol, and corrected for its size, with r²SCAN+rVV10's changes of energy in a larger supercell of 100 atoms", "program": "VASP 6.6.1, with our DFT code for the band gap and the permittivities, and pydefect 0.10.1 for the correction", "known_error": "This sort of defect wasn't checked systematically, but donors' levels deeper than 0.1 eV were 0.4 eV from measured ones on average, and anion vacancies' 0.2 eV; those tests had no larger supercell and no relaxation in the hybrid. This method failed a later check on impurities in Ge, which was that check's only host with a gap under 1 eV. It missed 3 of 7 measured levels, and we allowed at most a fifth. With each missed one put at a band edge, it was off by 30% of the gap on average, and a guess of mid-gap by 38%. That leaves out 23 more, which it hadn't settled or hadn't been run for."}, "notes": ["Charges from +2 to −2 were calculated, in a supercell of 50 atoms whose images lie 10.8 Å apart. There, at one mean-value k-point, away from Γ, VASP relaxed 26 defect structures with PBEsol, and then, with r²SCAN+rVV10, the best at each charge that the defect held. A relaxation stops, often at its first step in the second functional, once it is predicted to gain under 4 meV more in the first or 8 meV in the second, and that gain is counted. One that runs out of steps may have up to 50 meV left. The size correction (after Kumagai and Oba) uses a static permittivity of 39 to 104 by axis.", "An electron that might trap itself beside it wasn't sought. Only the nearest neighbours are listed, so longer bonds may be left out.", "The remaining notes are on the crystal's structure and ground state.", "A real form can lie above another if it is made at high pressure or temperature. DFT can also misrank two forms, as r²SCAN puts rutile above anatase, and hcp Co above bcc.", "Without spin–orbit coupling, a narrow gap in r²SCAN+rVV10 of a compound of Sb, Te, Hg or Tl can be too wide as well as too narrow."], "caution": "The crystal's structure or ground state is in some doubt; see the notes after the results.", "structure": {"cell": {"a": 4.172, "c": 10.81}, "sites": [["Ge", "3a", 0, 0, 0], ["Te", "3a", 0, 0, 0.4677]], "relaxed_in": "r²SCAN+rVV10", "starting_structure": "a calculated one from the Materials Project"}, "values": {"host_band_gap_eV": 0.56, "stable_charges": [0], "transition_levels": []}, "ground_state": {"method": "r²SCAN+rVV10", "program": "our DFT code", "energy_above_hull_meV_per_atom": 24, "magnetic_order": "none"}, "notes_on_the_results": {"notes": ["VASP then relaxed the perfect cell and two of the defect's structures in DD-RSH-CAM, on the same lattice but without dispersion forces. The perfect cell's atoms moved by up to 0.01 Å, which gained 0.01 eV, and the defect's structures were given the same moves beforehand. The valence-band top is the perfect cell's highest level, moved by r²SCAN's step from its k-point to the true top, and the gap of 0.6 eV is DD-RSH-CAM's by our DFT code. These values leave out spin–orbit coupling, which narrows the ground state's gap by 0.08 eV. DD-RSH-CAM's share of exact exchange falls from 100% at short range to 3% at long range, which is the inverse of the crystal's electronic permittivity, and is half way between at 0.4 Å.", "With r²SCAN+rVV10, VASP also relaxed the states that are stable or nearly so in a larger supercell, of 100 atoms whose images lie 14.0 Å apart, and corrected them likewise. That changed their energies by −0.08 eV at 0. DD-RSH-CAM wasn't run in that cell, and its energies at those charges are given the same changes.", "The defect is neutral at every Fermi level, with no level found in the gap. No positive state was found to be stable in the gap. No negative state was found to be stable in the gap (though the crossing (0/−2) lies only 0.31 eV inside the conduction band).", "Counting from the valence-band top, the study from r²SCAN+rVV10's energies, in HSE06's gap of 0.7 eV, has no level in the gap.", "At a charge of 0, it has 6 Te at 2.88 to 3.13 Å, where Ge had 6 Te at 2.81 to 3.24 Å.", "The defect's own relaxation in DD-RSH-CAM gained 0.01 eV at 0 and 0.02 eV at −2.", "The functionals r²SCAN+rVV10, HSE06 and DD-RSH-CAM agree that this defect stays neutral, with no donor or acceptor level. These results aren't independent: each hybrid starts from r²SCAN+rVV10's structures and spins and tries no other charge, and r²SCAN+rVV10 takes HSE06's band edges.", "Across a series of dopants on Ge's site in this crystal, r²SCAN+rVV10 and HSE06 agree on the trend of the levels that both give as values. Among 13 dopants, 33 pairs of those levels have the same charges and lie at least 5% of the gap apart in some functional, and both put 33 of these pairs in the same order. That leaves out any level that one of them doesn't settle, on which they may agree less. On whether a dopant can turn positive, negative, both or neither anywhere in the gap, they agree for 17 of the 21 whose stable charges both give. DD-RSH-CAM has too few of those levels to be compared.", "The remaining notes are on the crystal's structure and ground state.", "The crystal lies 24 meV per atom above another structure of this formula, one from Alexandria in space group R-3m, whose strongest bonds, judged by their lengths, form layers."]}, "run_times": {"this_property": ["Our DFT code, r²SCAN DFPT permittivity and Born charges with their ground state (2 atoms, 9×9×9 k-mesh, 18×18×18 k-mesh for the density and further k-points of its own for the field's response): 2.1 min on 4 vCPUs (Intel Xeon 6975P-C).", "Our DFT code, RPA@r²SCAN dielectric matrix at one q-point with its ground state (2 atoms, 2×2×2 k-mesh, 488 empty bands, 150 eV screening cutoff): 3 s on 4 vCPUs (AMD EPYC).", "Our DFT code, DD-RSH-CAM single point (2 atoms, 7×7×7 k-mesh): 14 s on 16 vCPUs (AMD EPYC).", "Our DFT code, DD-RSH-CAM's screened stand-in single point with band energies (2 atoms, 7×7×7 k-mesh, bands at 8 k-points): 44 s on 16 vCPUs (AMD EPYC).", "Our DFT code, r²SCAN single point, 2 runs (2 atoms): 4 s (9×9×9 k-mesh) and 7 s (196 k-points) on 4 vCPUs (Intel Xeon).", "Our DFT code, r²SCAN single point with band energies, 4 runs (2 atoms): from 4 s (432 k-points, bands at 45 k-points) to 12 s (432 k-points, bands at 249 k-points) on 4 vCPUs, summing to 24 s.", "Our DFT code, HSE06 single point with band energies (2 atoms, 7×7×7 k-mesh, bands at 8 k-points): 24 s on 16 vCPUs (AMD EPYC).", "Our DFT code, r²SCAN DFPT Γ-point phonons, permittivity and Born charges with their ground state (2 atoms, 9×9×9 k-mesh, 18×18×18 k-mesh for the density and further k-points of its own for the field's response): 2.0 min on 4 vCPUs (AMD EPYC).", "pydefect, finite-size charge corrections, 25 runs: 1 to 2 s each on 4 vCPUs, summing to 46 s.", "Its runs, timed or not, include those on the perfect crystal, and the semilocal search for the defect's structures."]}}